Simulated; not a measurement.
{"material": "amorphous Ti₀.₈Y₀.₂O₁.₉ on Si", "family": "amorphous insulators on silicon, germanium and other cubic channels", "design": {"channel": "Si", "host": "Ti", "guest": "Y", "share": 0.2, "nitrogen": 0}, "what": "one periodic stack of amorphous Ti₀.₈Y₀.₂O₁.₉ and Si(001), with two interfaces", "formula": "Ti32Y8O92Si88", "method": "A stack is periodic, with two abrupt interfaces on Si(001), and has no native oxide, interlayer, hydrogen or fixed charge. The insulator has just enough extra anions to take the electrons of the faces' cut bonds. The insulator was melted and quenched between the faces by the learned potential PET-MAD, with every mass set to 25 u, under restraints that keep the channel whole, its back bonds free of anions, the anions apart and the film unpolarised. Then r²SCAN relaxed it for up to about eight steps at one k-point, with the channel's inner planes held, and lined up the two sides by the potentials at their atoms. The insulator's edges are medians over 6 cells of the glass alone, which PET-MAD quenched and r²SCAN relaxed. They are from PBE0 with 1/ε∞ of exact exchange, in one snapshot of PET-MAD's zero-point and 300 K vibrations. The channel's edges are HSE06's at r²SCAN's lattice, with the valence edge raised as spin–orbit coupling raises r²SCAN's. The code is our DFT code, but for the channel's lattice and spin–orbit shift and the glass's ε∞, which are VASP's.", "check_against_measurements": {"summary": "This method failed its check, against internal photoemission from one group on 12 channels and photoemission from seven groups on silicon. Between channels, a change in the insulator's conduction edge over the channel's valence edge was 0.68 eV off (root mean square), where 0.5 was allowed and predicting no change gives 0.70. A change of insulator was 0.69 eV off for electrons, against 0.64, and 0.87 for holes, against 0.92. Without silica, both were about twice as far off as predicting no change. Against internal photoemission, the conduction edges of insulators other than silica lay 0.5 eV too low on silicon, on average, and 0.5 eV too high on germanium. Barriers for holes were 0.7 eV too high on average, and Al₂O₃'s and HfO₂'s on silicon 0.9 to 2.3 eV too high. Nine of the alloy channels weren't compared, SiGe among them. The channel's gap, which the barrier for electrons subtracts, is unchecked, as are the density, the permittivity and the bonds.", "properties": {}}, "caveats": ["The potential feels no long-range field, and it sets where the ions near the interface end up, and so the interface's dipole. Melting eight pairs again in r²SCAN moved their mean barriers by up to 0.7 eV, and the standard errors leave that out.", "A stack has a gap if r²SCAN gives it over 0.3 eV at its one k-point. The others are averaged in, and the mean is unsound if they are the majority.", "By our own rule, a cell is partly crystallised if its cations' strongest Bragg peak is over half a perfect crystal's. Glassy ones have 0.15 to 0.4 of it, and some lie between.", "The hybrid's gaps of these glasses can miss those of real films by about 2 eV either way. Silica's is 9.9 eV against a measured 8.9 (Afanas'ev and Stesmans, 2000)."], "against_photoemission": "This very pair wasn't compared. In the check's TiO₂ on Si, the barrier for holes is 1.13 eV above one group's measured value. This design may miss by another amount.", "this_stack": {"electron_barrier_ev": null, "hole_barrier_ev": null, "r2scan_gap_at_one_k_point_ev": 0.245}, "mean_of_all_stacks": {"electron_barrier_ev": null, "hole_barrier_ev": null, "percent_with_a_gap": 40.0}, "partly_crystallised": false, "strongest_bragg_peak_of_the_cations": 0.268, "mean_atom_of_the_channel_faces": {"bonds_to_insulator_anions": 2.062, "bonds_to_insulator_cations": 0.062, "bonds_along_the_face": 0.0, "share_with_under_four_bonds": 0.0}, "largest_force_left_ev_angstrom": 0.18, "quench_ps": 14.1, "structure_from_learned_potential": {"lattice_angstrom": [[10.88, 0.0, 0.0], [0.0, 10.88, 0.0], [0.0, 0.0, 30.732]], "sites_fractional": [["Si", 0.9756, 0.9697, 0.4444], ["Si", 0.2671, 0.2699, 0.4445], ["Si", 0.9715, 0.4738, 0.4403], ["Si", 0.2638, 0.7785, 0.4423], ["Si", 0.4752, 0.9806, 0.44], ["Si", 0.7521, 0.2732, 0.4461], ["Si", 0.4751, 0.4801, 0.4471], ["Si", 0.7624, 0.77, 0.442], ["Si", 0.1224, 0.3715, 0.3989], ["Si", 0.3703, 0.1276, 0.3983], ["Si", 0.1202, 0.8768, 0.3971], ["Si", 0.3705, 0.6249, 0.4021], ["Si", 0.6177, 0.3789, 0.3992], ["Si", 0.8671, 0.1239, 0.404], ["Si", 0.6223, 0.8757, 0.3973], ["Si", 0.8695, 0.6245, 0.3988], ["Si", 0.9961, 0.2439, 0.356], ["Si", 0.247, 0.002, 0.3538], ["Si", 0.9987, 0.7463, 0.3542], ["Si", 0.2475, 0.5008, 0.3555], ["Si", 0.4996, 0.249, 0.3544], ["Si", 0.7488, 0.0027, 0.355], ["Si", 0.4978, 0.7454, 0.3551], ["Si", 0.7461, 0.4997, 0.3543], ["Si", 0.125, 0.125, 0.3098], ["Si", 0.375, 0.375, 0.3098], ["Si", 0.125, 0.625, 0.3098], ["Si", 0.375, 0.875, 0.3098], ["Si", 0.625, 0.125, 0.3098], ["Si", 0.875, 0.375, 0.3098], ["Si", 0.625, 0.625, 0.3098], ["Si", 0.875, 0.875, 0.3098], ["Si", 0.0, 0.0, 0.2655], ["Si", 0.25, 0.25, 0.2655], ["Si", 0.0, 0.5, 0.2655], ["Si", 0.25, 0.75, 0.2655], ["Si", 0.5, 0.0, 0.2655], ["Si", 0.75, 0.25, 0.2655], ["Si", 0.5, 0.5, 0.2655], ["Si", 0.75, 0.75, 0.2655], ["Si", 0.125, 0.375, 0.2213], ["Si", 0.375, 0.125, 0.2213], ["Si", 0.125, 0.875, 0.2213], ["Si", 0.375, 0.625, 0.2213], ["Si", 0.625, 0.375, 0.2213], ["Si", 0.875, 0.125, 0.2213], ["Si", 0.625, 0.875, 0.2213], ["Si", 0.875, 0.625, 0.2213], ["Si", 0.0, 0.25, 0.177], ["Si", 0.25, 0.0, 0.177], ["Si", 0.0, 0.75, 0.177], ["Si", 0.25, 0.5, 0.177], ["Si", 0.5, 0.25, 0.177], ["Si", 0.75, 0.0, 0.177], ["Si", 0.5, 0.75, 0.177], ["Si", 0.75, 0.5, 0.177], ["Si", 0.125, 0.125, 0.1328], ["Si", 0.375, 0.375, 0.1328], ["Si", 0.125, 0.625, 0.1328], ["Si", 0.375, 0.875, 0.1328], ["Si", 0.625, 0.125, 0.1328], ["Si", 0.875, 0.375, 0.1328], ["Si", 0.625, 0.625, 0.1328], ["Si", 0.875, 0.875, 0.1328], ["Si", 0.995, 0.0046, 0.0897], ["Si", 0.2439, 0.2586, 0.0871], ["Si", 0.9999, 0.4961, 0.088], ["Si", 0.2561, 0.7481, 0.0885], ["Si", 0.4971, 0.0054, 0.0861], ["Si", 0.7516, 0.2485, 0.0868], ["Si", 0.4931, 0.5067, 0.0877], ["Si", 0.7499, 0.7489, 0.091], ["Si", 0.1196, 0.3805, 0.0381], ["Si", 0.3697, 0.1399, 0.042], ["Si", 0.1304, 0.8844, 0.0502], ["Si", 0.3599, 0.6162, 0.0398], ["Si", 0.6306, 0.3871, 0.0465], ["Si", 0.8698, 0.1156, 0.0401], ["Si", 0.6264, 0.8679, 0.0463], ["Si", 0.8734, 0.6248, 0.0473], ["Si", 0.012, 0.221, 0.9963], ["Si", 0.2248, 0.0219, 0.0016], ["Si", 0.002, 0.7596, 0.011], ["Si", 0.1653, 0.5386, 0.9811], ["Si", 0.5033, 0.2742, 0.0022], ["Si", 0.7823, 0.9443, 0.9995], ["Si", 0.517, 0.7248, 0.0031], ["Si", 0.7344, 0.5269, 0.9997], ["Ti", 0.2814, 0.2042, 0.8556], ["O", 0.0407, 0.0071, 0.4901], ["Ti", 0.4866, 0.2828, 0.7725], ["O", 0.6324, 0.6334, 0.9823], ["Ti", 0.0601, 0.9452, 0.8467], ["O", 0.495, 0.7941, 0.956], ["O", 0.8982, 0.8791, 0.7191], ["O", 0.5391, 0.5237, 0.4923], ["O", 0.4478, 0.3014, 0.6442], ["O", 0.422, 0.7344, 0.7189], ["O", 0.4843, 0.7857, 0.546], ["Ti", 0.6447, 0.7826, 0.9235], ["O", 0.5137, 0.5096, 0.6996], ["Ti", 0.0513, 0.2836, 0.6537], ["O", 0.0486, 0.3593, 0.7022], ["O", 0.2507, 0.911, 0.5658], ["O", 0.5194, 0.9958, 0.7108], ["O", 0.7094, 0.1807, 0.9068], ["Ti", 0.6108, 0.6806, 0.5357], ["O", 0.9263, 0.3157, 0.8692], ["O", 0.1001, 0.6763, 0.9824], ["Ti", 0.4511, 0.7047, 0.8432], ["O", 0.632, 0.1669, 0.6662], ["O", 0.0515, 0.4881, 0.7899], ["Y", 0.7252, 0.5474, 0.7824], ["O", 0.1839, 0.733, 0.7247], ["Ti", 0.3812, 0.4243, 0.6808], ["O", 0.159, 0.2859, 0.8345], ["O", 0.1565, 0.876, 0.6444], ["O", 0.691, 0.7161, 0.4831], ["O", 0.5605, 0.6795, 0.7853], ["O", 0.0889, 0.1175, 0.6652], ["O", 0.3264, 0.6675, 0.797], ["O", 0.8505, 0.653, 0.7393], ["O", 0.3332, 0.3174, 0.8955], ["O", 0.6925, 0.8933, 0.7661], ["O", 0.9773, 0.2414, 0.53], ["O", 0.2019, 0.2069, 0.4864], ["O", 0.371, 0.373, 0.4585], ["Ti", 0.0966, 0.1323, 0.5261], ["O", 0.026, 0.5091, 0.488], ["O", 0.6752, 0.2216, 0.575], ["O", 0.0016, 0.7516, 0.5569], ["O", 0.588, 0.79, 0.8709], ["Ti", 0.331, 0.9418, 0.9036], ["O", 0.4028, 0.2507, 0.7206], ["O", 0.1612, 0.9348, 0.7931], ["O", 0.5767, 0.1543, 0.9817], ["O", 0.044, 0.7979, 0.8703], ["Y", 0.0935, 0.5478, 0.7257], ["O", 0.3394, 0.5489, 0.6434], ["O", 0.8, 0.0332, 0.6277], ["O", 0.0411, 0.4664, 0.5762], ["Ti", 0.756, 0.1909, 0.6241], ["O", 0.9426, 0.2538, 0.9505], ["O", 0.8938, 0.2874, 0.6318], ["O", 0.7964, 0.4676, 0.9565], ["O", 0.865, 0.3727, 0.4589], ["Ti", 0.9291, 0.4149, 0.9244], ["O", 0.0295, 0.0207, 0.5785], ["O", 0.6554, 0.7917, 0.6869], ["O", 0.1966, 0.7415, 0.4874], ["O", 0.2939, 0.4866, 0.7309], ["Y", 0.7225, 0.9936, 0.6941], ["Ti", 0.6061, 0.0802, 0.9316], ["Ti", 0.4172, 0.8993, 0.5812], ["Ti", 0.4646, 0.1392, 0.6785], ["O", 0.2098, 0.3512, 0.6299], ["O", 0.7969, 0.7202, 0.9157], ["O", 0.5316, 0.0416, 0.4828], ["Ti", 0.0085, 0.3475, 0.8123], ["O", 0.9933, 0.2026, 0.7806], ["O", 0.4259, 0.8864, 0.7891], ["Y", 0.5402, 0.6485, 0.6444], ["O", 0.8996, 0.854, 0.9878], ["O", 0.7523, 0.0013, 0.5297], ["O", 0.402, 0.205, 0.8152], ["O", 0.0724, 0.5821, 0.6507], ["O", 0.1212, 0.1212, 0.9853], ["O", 0.466, 0.0409, 0.9019], ["O", 0.2287, 0.6414, 0.5731], ["O", 0.2763, 0.9402, 0.7183], ["Ti", 0.1609, 0.7671, 0.5447], ["Ti", 0.8572, 0.1638, 0.8778], ["O", 0.7513, 0.5852, 0.6535], ["O", 0.8737, 0.8637, 0.4564], ["Ti", 0.952, 0.4092, 0.5297], ["Ti", 0.6265, 0.0936, 0.529], ["Ti", 0.5331, 0.8496, 0.7469], ["O", 0.3713, 0.8787, 0.454], ["O", 0.7339, 0.736, 0.5696], ["Ti", 0.2751, 0.8184, 0.6792], ["O", 0.5173, 0.4484, 0.7825], ["O", 0.3406, 0.7996, 0.8735], ["Ti", 0.842, 0.8227, 0.7728], ["O", 0.8201, 0.6973, 0.8203], ["O", 0.5163, 0.028, 0.572], ["Y", 0.8847, 0.6042, 0.5973], ["O", 0.9689, 0.0415, 0.8828], ["O", 0.4733, 0.3745, 0.9637], ["O", 0.4609, 0.5661, 0.8762], ["O", 0.8263, 0.3751, 0.7884], ["Ti", 0.425, 0.5833, 0.7552], ["O", 0.2047, 0.1583, 0.5753], ["O", 0.411, 0.8174, 0.6354], ["O", 0.418, 0.3036, 0.5564], ["Ti", 0.338, 0.246, 0.5998], ["Ti", 0.1547, 0.025, 0.6153], ["Y", 0.6001, 0.3914, 0.5433], ["O", 0.9375, 0.9309, 0.8025], ["Ti", 0.8044, 0.2102, 0.7744], ["Ti", 0.9065, 0.6926, 0.872], ["O", 0.6332, 0.2192, 0.7638], ["Ti", 0.2694, 0.832, 0.7686], ["O", 0.5692, 0.5622, 0.5792], ["O", 0.2212, 0.0369, 0.8711], ["O", 0.2721, 0.9475, 0.9588], ["Y", 0.8634, 0.8989, 0.5761], ["O", 0.6782, 0.2449, 0.4913], ["O", 0.7062, 0.9441, 0.9497], ["Ti", 0.1789, 0.5257, 0.6126], ["O", 0.7893, 0.1315, 0.8265], ["O", 0.3509, 0.0879, 0.6367], ["O", 0.9437, 0.5396, 0.8804], ["O", 0.8057, 0.4669, 0.5477], ["Ti", 0.8071, 0.7177, 0.6824], ["O", 0.846, 0.1219, 0.7251], ["O", 0.8894, 0.7798, 0.6374], ["O", 0.0616, 0.4649, 0.9518], ["Ti", 0.396, 0.4535, 0.9184], ["O", 0.2807, 0.539, 0.9468], ["Y", 0.0298, 0.0385, 0.7362]]}, "structure_after_r2scan": {"lattice_angstrom": [[10.88, 0.0, 0.0], [0.0, 10.88, 0.0], [0.0, 0.0, 30.732]], "sites_fractional": [["Si", 0.9822, 0.9682, 0.4416], ["Si", 0.2751, 0.2715, 0.4431], ["Si", 0.9769, 0.4698, 0.4385], ["Si", 0.2703, 0.774, 0.4417], ["Si", 0.4785, 0.9775, 0.44], ["Si", 0.7602, 0.2672, 0.4441], ["Si", 0.4851, 0.4775, 0.4461], ["Si", 0.7718, 0.7661, 0.4432], ["Si", 0.1279, 0.3703, 0.3979], ["Si", 0.3752, 0.1256, 0.3985], ["Si", 0.1261, 0.8723, 0.3966], ["Si", 0.3777, 0.623, 0.4021], ["Si", 0.6239, 0.3754, 0.3987], ["Si", 0.872, 0.1203, 0.4023], ["Si", 0.6265, 0.8712, 0.3992], ["Si", 0.8727, 0.6215, 0.3988], ["Si", 0.9982, 0.2445, 0.3552], ["Si", 0.2491, 0.0022, 0.3537], ["Si", 0.9995, 0.746, 0.3539], ["Si", 0.2509, 0.5021, 0.355], ["Si", 0.5009, 0.249, 0.354], ["Si", 0.7485, 1.0, 0.3549], ["Si", 0.5005, 0.7464, 0.355], ["Si", 0.7475, 0.4997, 0.3538], ["Si", 0.125, 0.125, 0.3098], ["Si", 0.375, 0.375, 0.3098], ["Si", 0.125, 0.625, 0.3098], ["Si", 0.375, 0.875, 0.3098], ["Si", 0.625, 0.125, 0.3098], ["Si", 0.875, 0.375, 0.3098], ["Si", 0.625, 0.625, 0.3098], ["Si", 0.875, 0.875, 0.3098], ["Si", 0.0, 0.0, 0.2655], ["Si", 0.25, 0.25, 0.2655], ["Si", 0.0, 0.5, 0.2655], ["Si", 0.25, 0.75, 0.2655], ["Si", 0.5, 0.0, 0.2655], ["Si", 0.75, 0.25, 0.2655], ["Si", 0.5, 0.5, 0.2655], ["Si", 0.75, 0.75, 0.2655], ["Si", 0.125, 0.375, 0.2213], ["Si", 0.375, 0.125, 0.2213], ["Si", 0.125, 0.875, 0.2213], ["Si", 0.375, 0.625, 0.2213], ["Si", 0.625, 0.375, 0.2213], ["Si", 0.875, 0.125, 0.2213], ["Si", 0.625, 0.875, 0.2213], ["Si", 0.875, 0.625, 0.2213], ["Si", 0.0, 0.25, 0.177], ["Si", 0.25, 0.0, 0.177], ["Si", 0.0, 0.75, 0.177], ["Si", 0.25, 0.5, 0.177], ["Si", 0.5, 0.25, 0.177], ["Si", 0.75, 0.0, 0.177], ["Si", 0.5, 0.75, 0.177], ["Si", 0.75, 0.5, 0.177], ["Si", 0.125, 0.125, 0.1328], ["Si", 0.375, 0.375, 0.1328], ["Si", 0.125, 0.625, 0.1328], ["Si", 0.375, 0.875, 0.1328], ["Si", 0.625, 0.125, 0.1328], ["Si", 0.875, 0.375, 0.1328], ["Si", 0.625, 0.625, 0.1328], ["Si", 0.875, 0.875, 0.1328], ["Si", 0.9957, 0.0042, 0.0895], ["Si", 0.2442, 0.2608, 0.0855], ["Si", 0.9971, 0.4969, 0.0874], ["Si", 0.2584, 0.7468, 0.0883], ["Si", 0.4986, 0.0038, 0.087], ["Si", 0.7531, 0.2485, 0.0871], ["Si", 0.4936, 0.5076, 0.0877], ["Si", 0.7506, 0.7468, 0.0907], ["Si", 0.1105, 0.3826, 0.0355], ["Si", 0.3728, 0.1359, 0.0427], ["Si", 0.1328, 0.8839, 0.0505], ["Si", 0.3576, 0.6115, 0.0382], ["Si", 0.6318, 0.387, 0.0471], ["Si", 0.8696, 0.117, 0.0396], ["Si", 0.6268, 0.8671, 0.0464], ["Si", 0.8714, 0.6232, 0.045], ["Si", 0.0107, 0.2204, 0.9948], ["Si", 0.2248, 0.0252, 0.0026], ["Si", 0.004, 0.7606, 0.0112], ["Si", 0.14, 0.5321, 0.9777], ["Si", 0.5083, 0.2669, 0.0043], ["Si", 0.7849, 0.9432, 0.0011], ["Si", 0.5121, 0.7289, 0.0042], ["Si", 0.7299, 0.5232, 0.9972], ["Ti", 0.3261, 0.172, 0.8554], ["O", 0.0519, 0.0096, 0.4863], ["Ti", 0.5387, 0.2791, 0.7748], ["O", 0.63, 0.6375, 0.9796], ["Ti", 0.1009, 0.915, 0.8484], ["O", 0.4928, 0.8011, 0.9565], ["O", 0.9358, 0.8779, 0.716], ["O", 0.5529, 0.5176, 0.4918], ["O", 0.4556, 0.2935, 0.6433], ["O", 0.46, 0.7364, 0.7199], ["O", 0.4937, 0.7622, 0.5416], ["Ti", 0.6519, 0.7659, 0.9293], ["O", 0.5487, 0.5154, 0.694], ["Ti", 0.0773, 0.2607, 0.6493], ["O", 0.1109, 0.3294, 0.6982], ["O", 0.267, 0.8802, 0.5655], ["O", 0.5537, 0.988, 0.7072], ["O", 0.7448, 0.1614, 0.8999], ["Ti", 0.6231, 0.6608, 0.5358], ["O", 0.9703, 0.3057, 0.8664], ["O", 0.1007, 0.6787, 0.9812], ["Ti", 0.4439, 0.6674, 0.8578], ["O", 0.6622, 0.1653, 0.6637], ["O", 0.1094, 0.4641, 0.7864], ["Y", 0.7885, 0.5451, 0.7944], ["O", 0.2324, 0.7098, 0.7225], ["Ti", 0.4219, 0.4097, 0.6868], ["O", 0.2053, 0.2509, 0.8322], ["O", 0.1879, 0.857, 0.6451], ["O", 0.716, 0.7126, 0.4881], ["O", 0.6343, 0.6747, 0.7694], ["O", 0.1144, 0.0956, 0.6581], ["O", 0.395, 0.6531, 0.7997], ["O", 0.8919, 0.6622, 0.746], ["O", 0.3476, 0.2626, 0.9041], ["O", 0.7388, 0.9065, 0.7641], ["O", 0.992, 0.2342, 0.5324], ["O", 0.2111, 0.2112, 0.4861], ["O", 0.3788, 0.3735, 0.4584], ["Ti", 0.1118, 0.126, 0.5237], ["O", 0.0316, 0.5054, 0.4863], ["O", 0.6956, 0.2085, 0.5725], ["O", 0.0147, 0.7348, 0.5557], ["O", 0.5934, 0.7358, 0.8764], ["Ti", 0.361, 0.9195, 0.9108], ["O", 0.4555, 0.2448, 0.7224], ["O", 0.2192, 0.8647, 0.8057], ["O", 0.587, 0.1678, 0.9746], ["O", 0.0586, 0.7729, 0.8735], ["Y", 0.1634, 0.518, 0.7202], ["O", 0.3083, 0.504, 0.6586], ["O", 0.824, 0.023, 0.6243], ["O", 0.0502, 0.4625, 0.5721], ["Ti", 0.7821, 0.1816, 0.6206], ["O", 0.9468, 0.2571, 0.948], ["O", 0.9159, 0.2805, 0.6314], ["O", 0.7753, 0.4573, 0.9522], ["O", 0.873, 0.3663, 0.4579], ["Ti", 0.9096, 0.4085, 0.9185], ["O", 0.0424, 0.9985, 0.5746], ["O", 0.7018, 0.7919, 0.6856], ["O", 0.2089, 0.727, 0.4871], ["O", 0.3609, 0.4649, 0.7411], ["Y", 0.7598, 0.9933, 0.6931], ["Ti", 0.6301, 0.0803, 0.9284], ["Ti", 0.437, 0.8747, 0.5796], ["Ti", 0.4985, 0.1285, 0.6776], ["O", 0.2098, 0.3221, 0.6137], ["O", 0.8107, 0.7225, 0.9217], ["O", 0.5359, 0.0366, 0.4835], ["Ti", 0.0593, 0.3266, 0.8091], ["O", 0.043, 0.1903, 0.7747], ["O", 0.4731, 0.8839, 0.7868], ["Y", 0.6018, 0.6527, 0.6407], ["O", 0.9049, 0.8585, 0.9885], ["O", 0.7647, 0.9876, 0.5262], ["O", 0.458, 0.2057, 0.8195], ["O", 0.0718, 0.5552, 0.6499], ["O", 0.1223, 0.1225, 0.9839], ["O", 0.4969, 0.0167, 0.9001], ["O", 0.248, 0.6186, 0.5758], ["O", 0.2902, 0.932, 0.7219], ["Ti", 0.1762, 0.7403, 0.5448], ["Ti", 0.9014, 0.1508, 0.8747], ["O", 0.7905, 0.5793, 0.6587], ["O", 0.8835, 0.8614, 0.4557], ["Ti", 0.9598, 0.4019, 0.5273], ["Ti", 0.6391, 0.0805, 0.5281], ["Ti", 0.5819, 0.8407, 0.7467], ["O", 0.372, 0.879, 0.4549], ["O", 0.7305, 0.7225, 0.5788], ["Ti", 0.3082, 0.8113, 0.6805], ["O", 0.589, 0.4448, 0.7832], ["O", 0.3402, 0.7677, 0.8848], ["Ti", 0.884, 0.8269, 0.7724], ["O", 0.8419, 0.7315, 0.826], ["O", 0.5407, 0.9993, 0.5718], ["Y", 0.906, 0.5898, 0.5993], ["O", 0.0102, 0.027, 0.8805], ["O", 0.4595, 0.376, 0.9716], ["O", 0.4498, 0.5177, 0.8826], ["O", 0.88, 0.3655, 0.7837], ["Ti", 0.4995, 0.5769, 0.7538], ["O", 0.2348, 0.1185, 0.5704], ["O", 0.4412, 0.7965, 0.6337], ["O", 0.4458, 0.2661, 0.5551], ["Ti", 0.3566, 0.2218, 0.5985], ["Ti", 0.1706, 0.9958, 0.6087], ["Y", 0.6133, 0.3755, 0.5414], ["O", 0.0017, 0.9274, 0.7971], ["Ti", 0.8529, 0.2046, 0.7696], ["Ti", 0.911, 0.6865, 0.8763], ["O", 0.679, 0.2057, 0.7633], ["Ti", 0.3244, 0.809, 0.7686], ["O", 0.5809, 0.5424, 0.5796], ["O", 0.2621, 0.0085, 0.8716], ["O", 0.2826, 0.9523, 0.9606], ["Y", 0.872, 0.8815, 0.5733], ["O", 0.6888, 0.2353, 0.4895], ["O", 0.7116, 0.9401, 0.9508], ["Ti", 0.1855, 0.5025, 0.6125], ["O", 0.8462, 0.122, 0.8215], ["O", 0.3846, 0.0745, 0.6368], ["O", 0.879, 0.5237, 0.867], ["O", 0.8147, 0.4601, 0.5473], ["Ti", 0.8541, 0.7161, 0.685], ["O", 0.892, 0.124, 0.7184], ["O", 0.9197, 0.7724, 0.6359], ["O", 0.0232, 0.4937, 0.9436], ["Ti", 0.3767, 0.4168, 0.9232], ["O", 0.2514, 0.5067, 0.9433], ["Y", 0.0733, 0.0297, 0.7294]]}, "definitions": "The barrier for holes is the channel's valence edge less the insulator's, and that for electrons is the insulator's conduction edge less the channel's. By our own rule, the glass's valence edge passes over one filled level for every 20 anions, which in oxides usually puts it 0.2 to 0.7 eV under the highest, and with nitrogen can put it further. Its conduction edge passes over up to as many empty levels that are spread over fewer than ten atoms.", "notes_on_the_results": {"why_null": "Most of this design's stacks have no gap, so charge can cross their interfaces and pin the line-up. The mean barriers are left null, as are those of each stack with no gap."}, "run_times": ["r²SCAN and HSE06 on the channel's crystal in our DFT code (8 atoms): 26 s on 16 vCPUs (Intel Xeon).", "melt, quench and vibrations of the glass with PET-MAD, 6 runs (116 atoms): 1,840 to 1,941 s each on 4 vCPUs (AMD EPYC).", "r²SCAN relaxation of the glass in our DFT code, 6 runs (116 atoms): 172 to 366 s each on 16 vCPUs (AMD EPYC).", "levels of the glass in our DFT code, once with HSE06 and twice with dielectric-dependent PBE0, 6 runs (116 atoms): 298 to 775 s each on 16 vCPUs (AMD EPYC, Intel Xeon).", "melt and quench of the insulator on the channel with PET-MAD, 10 runs (220 atoms): 1,236 to 2,366 s each on 16 vCPUs (AMD EPYC).", "r²SCAN relaxation of the stack in our DFT code, 10 runs (220 atoms): 119 to 293 s each on 16 vCPUs (AMD EPYC, Intel Xeon)."]}